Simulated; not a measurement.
{"reaction": "[Ge(H₃SiO₄)(OH)₄]⁻ + H₄SiO₄ ⇌ [Ge(H₃SiO₄)₂(OH)₃(H₂O)]⁻", "what": "Exchange of hydroxide, oxide or water for H₄SiO₄, to give Ge(IV) with 2 × silicate, at a net charge of −1", "ligand": {"name": "silicate", "as_a_neutral_molecule": "H₄SiO₄", "SMILES_without_its_movable_protons,_and_with_its_donors_numbered": "[O-:1][Si]([O-:2])([O-:3])[O-:4]"}, "about": "An equilibrium in water at 25 °C and infinite dilution, of the sort that decides what wet etches, cleans and polishes dissolve and keep in solution. A complex here has one central atom, and is given in its lowest form found, with whatever number of bound waters that has. Ions and ligands are crossed to fill series, so many of these species would really precipitate, polymerise or react further, or form too slowly to be seen, and none of that is considered.", "series": ["Exchange of hydroxide, oxide or water for H₄SiO₄, to give M(IV) with 2 × silicate, at a net charge of −1", "Exchange of hydroxide, oxide or water for L, with a charge of 0, to give Ge(IV) with 2 × L, at a net charge of −1", "Exchange of hydroxide, oxide or water for H₄SiO₄, to give Ge(IV) with n × silicate, at a net charge of −1", "Exchange of hydroxide, oxide or water for H₄SiO₄, to give Ge(IV) with 2 × silicate, at a net charge of q"], "method": {"solvent": "There are two models of the water, both inside a continuum. The fuller one gives each solute 12 explicit outer waters, beyond any that are bound to its centre. The other has no outer waters. The continuum has no hydrogen bonds, and hydrates small or highly charged ions too weakly, so without outer waters a reaction that neutralises charge is often too favourable by many powers of ten.", "structures": "The learned potential OrbMol-v2, with a cheap continuum and corrections from DFT, searched the number of bound waters, the donors, the protons' places, the shape and the conformation. The lowest forms were then relaxed in B3LYP-D4 by PySCF, in C-PCM water with SMD's radii, with def2-SVP on H to F, def2-TZVP on heavier atoms (less the main groups' f functions), and diffuse functions on N, chalcogens and halogens. They were ranked by their free energy in ωB97M-V, the main method, less 8 kJ/mol for each bound water, which is our estimate of its gain from outer waters. The lowest was given outer waters, as were any close second and any likely form with one or two more bound waters, which may last only among outer ones. The lowest of those was then taken, by that method and the potential's vibrations, or by DFT's own where those were in doubt. It's used in every method. The model with no outer waters uses the form from which that cluster was begun, which needn't be its own lowest. Except under its clusters, a species is described below as it is with no outer waters.", "outer_waters": "The learned potential searched about 250 arrangements of the outer waters on that form, and B3LYP-D4 relaxed the whole of the likeliest cluster in which the solute keeps its protons and ligands. Its vibrations are from one-sided differences of DFT's forces, less the potential's estimate of their anharmonic error. A solute X has the chemical potential of X(H₂O)₁₂, less that of (H₂O)₁₂ at a twelfth of the liquid's concentration. One minimum so stands for the liquid's many arrangements. Bound waters may come off as it relaxes, which leaves more than 12 outer ones, and those further ones are subtracted at water's own chemical potential. The solute's conformation isn't searched again among the waters, so it may keep an inner hydrogen bond that they would really open. A free ligand, or an ion with only water's ligands, usually has the mean of two or three independent searches. Any CCSD(T) value with outer waters is ωB97M-V's, plus what CCSD(T) changes in the reaction without them, in which each proton is for this counted as H₃O⁺ less H₂O. There is none if a species has another form among the waters.", "free_energies": "All methods share the terms for nuclear motion: a rigid rotor with B3LYP-D4's unscaled harmonic vibrations, from differences of its forces, with Grimme's free-rotor entropy for modes under about 100 cm⁻¹. Small imaginary wavenumbers, which waters' nearly free turns often give, count as real. The terms include the spin's multiplicity and the symmetry number, which for a complex and its clusters is that of its donors on the nearest ideal polyhedron, halved if it's chiral and its ligand isn't. A linear complex has the whole molecule's, if that is larger. Other forms, conformers and orbital degeneracy aren't counted. Solutes are at 1 mol/L, and water is the pure liquid.", "energies": "Final energies are single points by PySCF, in the def2-TZVPD basis with density fitting, in SMD's continuum of water at 25 °C, with SMD18's radii for Br and I and at least 2 Å for each metal. Elements past Kr have def2's scalar-relativistic core potentials, and there is no other relativity, no spin–orbit coupling and no counterpoise correction. The second continuum is C-PCM, with 1.2 times the van der Waals radii (1.32 Å for H, and at least 2.4 Å for metals) and no surface tensions. The values in a vacuum are on the same structures. There most ions with two or more negative charges don't bind their last electrons, which only the basis holds in. CCSD(T) is a composite estimate of its basis limit in a vacuum, with ωB97M-V's solvation energy added: Hartree–Fock in quadruple zeta, MP2's correlation extrapolated from triple and quadruple zeta (both by PySCF), and Psi4's DLPNO-CCSD(T) less its local MP2 in triple zeta, with its normal cut-offs, but for a tight one on pairs and looser ones on triples. The bases are jun-cc-pV(n+d)Z for H, B to F and Al to Cl, cc-pwCVnZ for the d block, and aug-cc-pwCVnZ less its highest diffuse shell for the heavier p block, with core potentials from Cu on. The d block's outer cores and the heavier p block's d shells are correlated, and other cores are frozen. On 14 small reactions of ours, the local approximation was 0.014 eV (0.6% of their mean size) from canonical CCSD(T) on average, and at most 0.04 eV (3%), and bound every complex a little too weakly.", "water": "With outer waters, a water molecule's chemical potential is the step from (H₂O)₁₂ to (H₂O)₁₃, by the means of about 16 searches of each. Without them, it's that of one molecule in the continuum, at 55.34 mol/L.", "properties": "Charges, spins and Wiberg's bond orders are of ωB97M-V's orbitals in SMD, in intrinsic atomic orbitals that are built on the free atoms' Hartree–Fock orbitals. The frontier levels are that calculation's too, where the lowest empty one is often a diffuse state, and the dipole is about the centre of mass.", "tests": "Of 464 species that were searched again with twice the starts, 13 came out over 14 kJ/mol lower with outer waters, which is 2.5 powers of ten in a constant, and 13 as much higher. The largest fall was 25 kJ/mol. Of 925 searches of outer waters on ions that had several, 1 ended over 25 kJ/mol above their middle one, or the lower of two. Such a stray is left out, but wouldn't be noticed in a complex with a ligand, which nearly always has only one. In 189 reactions with no outer waters, ωB97M-V/def2-QZVPPD was 2.9 kJ/mol from the main method on average (4.2% of their free energies' mean size). In 189 reactions with no outer waters, ωB97M-V by Psi4 was 0.9 kJ/mol from the main method on average (1.3% of their free energies' mean size).", "runs": "The runs below include those on rival forms, whose warnings needn't apply to the forms that are used."}, "results": [{"model": "with 12 outer waters", "equation": "[Ge(H₃SiO₄)(OH)₄]⁻ + H₄SiO₄ ⇌ [Ge(H₃SiO₄)₂(OH)₃(H₂O)]⁻", "known_error": "We found too few measured constants of this sort to check it. As a rough guide, this is the check of our binding constants. Against 553 binding constants that were measured, or follow from measured constants, ωB97M-V's values with 12 outer waters were 2.5 powers of ten off on average (50% of their mean size), with a mean error of +1.8.", "scatter": "Independent searches of one solute's outer waters scatter by about 6 kJ/mol, which here is a standard deviation of about 1.5 in the value.", "log₁₀ K of exchange": {"ωB97M-V": 0.7, "PBE0-D3(BJ)": -0.2, "r²SCAN-D4": 0.9}, "agreement": "The 3 methods differ in sign, and span 1.1. They share the structures and the model of the water, whose errors aren't in that spread."}, {"model": "with no outer waters", "equation": "[Ge(H₃SiO₄)(OH)₄]⁻ + H₄SiO₄ ⇌ [Ge(H₃SiO₄)₂(OH)₃]⁻ + H₂O", "known_error": "We found too few measured constants of this sort to check it. As a rough guide, this is the check of our binding constants. Against 553 binding constants that were measured, or follow from measured constants, ωB97M-V's values with no outer waters were 9.3 powers of ten off on average (185% of their mean size), with a mean error of +9.3.", "log₁₀ K of exchange": {"ωB97M-V": 0.8, "PBE0-D3(BJ)": 1.2, "r²SCAN-D4": 0.9, "LC-ωPBE-D3(BJ)": 1.4, "CCSD(T)": 0.5}, "agreement": "The 5 methods agree in sign, and span 0.9. They share the structures and the model of the water, whose errors aren't in that spread.", "in_another_continuum": {"ωB97M-V in C-PCM": 1.6}}], "free_energy's_parts_kJ_per_mol": {"ωB97M-V energy in a vacuum": -43.6, "ωB97M-V SMD solvation": 21.3, "B3LYP-D4 nuclear motion, with spin and symmetry": 17.7, "total with no outer waters": -4.6, "ωB97M-V change to the model with outer waters": 0.7, "total with 12 outer waters": -4.0}, "species": [{"species": "[Ge(H₃SiO₄)(OH)₄]⁻", "spin": "singlet", "coordination_number": 5, "shape": "trigonal bipyramidal", "opposite_each_other": ["O of H₃SiO₄ and OH"], "bonds_to_the_centre": [{"donor": "O of H₃SiO₄", "B3LYP-D4_lengths_Å": [1.898], "ωB97M-V_bond_orders": [0.54]}, {"donor": "OH", "B3LYP-D4_lengths_Å": [1.816, 1.831, 1.836, 1.887], "ωB97M-V_bond_orders": [0.71, 0.67, 0.66, 0.6]}], "ωB97M-V_charges_e": {"Ge": 1.71, "H₃SiO₄": -0.71, "OH, on average": -0.5}, "the_ligands'_movable_protons_are_on": {"O": 3}, "most_positive_proton": {"on": "O", "ωB97M-V_charge_e": 0.421, "B3LYP-D4_bond_length_Å": 0.968}, "ωB97M-V_levels_eV": {"highest filled": -10.604, "lowest empty": 0.581}, "ωB97M-V_dipole_D": 7.02, "ωB97M-V_SMD_solvation_energy_kJ_per_mol": -293.0, "CCSD_T1_diagnostic": 0.013, "B3LYP-D4_zero_point_energy_kJ_per_mol": 271.5, "symmetry_number": 3, "searched": {"relaxations by the learned potential": 440, "constitutions ranked by DFT": 27, "forms that DFT began to relax": 12}, "its_clusters_with_outer_waters": [{"hydrogen_bonds_given_to_the_outer_waters": 4, "hydrogen_bonds_taken_from_them": 7, "ωB97M-V_charge_on_them_e": -0.18, "B3LYP-D4_bonds_to_the_centre_Å": {"O of H₃SiO₄": [1.888], "OH": [1.812, 1.817, 1.847, 1.893]}, "ωB97M-V_chemical_potential_less_that_with_no_outer_waters_kJ_per_mol": 2.4}]}, {"species": "H₄SiO₄", "spin": "singlet", "the_ligands'_movable_protons_are_on": {"O": 4}, "most_positive_proton": {"on": "O", "ωB97M-V_charge_e": 0.428, "B3LYP-D4_bond_length_Å": 0.969}, "ωB97M-V_most_negative_donor's_charge_e": -0.92, "ωB97M-V_levels_eV": {"highest filled": -11.719, "lowest empty": 0.585}, "ωB97M-V_dipole_D": 0.04, "ωB97M-V_SMD_solvation_energy_kJ_per_mol": -61.8, "CCSD_T1_diagnostic": 0.011, "B3LYP-D4_zero_point_energy_kJ_per_mol": 146.7, "symmetry_number": 2, "searched": {"relaxations by the learned potential": 176, "constitutions ranked by DFT": 1, "forms that DFT began to relax": 5}, "its_clusters_with_outer_waters": [{"hydrogen_bonds_given_to_the_outer_waters": 4, "hydrogen_bonds_taken_from_them": 5, "ωB97M-V_charge_on_them_e": 0.13, "ωB97M-V_chemical_potential_less_that_with_no_outer_waters_kJ_per_mol": 3.9}, {"hydrogen_bonds_given_to_the_outer_waters": 4, "hydrogen_bonds_taken_from_them": 5, "ωB97M-V_charge_on_them_e": 0.13, "ωB97M-V_chemical_potential_less_that_with_no_outer_waters_kJ_per_mol": 3.7}, {"hydrogen_bonds_given_to_the_outer_waters": 4, "hydrogen_bonds_taken_from_them": 5, "ωB97M-V_charge_on_them_e": 0.12, "ωB97M-V_chemical_potential_less_that_with_no_outer_waters_kJ_per_mol": 6.5}]}, {"species": "[Ge(H₃SiO₄)₂(OH)₃]⁻", "spin": "singlet", "coordination_number": 5, "shape": "trigonal bipyramidal", "opposite_each_other": ["O of H₃SiO₄ and OH"], "bonds_to_the_centre": [{"donor": "O of H₃SiO₄", "B3LYP-D4_lengths_Å": [1.818, 1.89], "ωB97M-V_bond_orders": [0.63, 0.55]}, {"donor": "OH", "B3LYP-D4_lengths_Å": [1.81, 1.826, 1.903], "ωB97M-V_bond_orders": [0.72, 0.67, 0.57]}], "ωB97M-V_charges_e": {"Ge": 1.73, "H₃SiO₄, on average": -0.65, "OH, on average": -0.48}, "the_ligands'_movable_protons_are_on": {"O": 6}, "most_positive_proton": {"on": "O", "ωB97M-V_charge_e": 0.421, "B3LYP-D4_bond_length_Å": 0.969}, "ωB97M-V_levels_eV": {"highest filled": -10.774, "lowest empty": 0.509}, "ωB97M-V_dipole_D": 1.71, "ωB97M-V_SMD_solvation_energy_kJ_per_mol": -302.7, "CCSD_T1_diagnostic": 0.0126, "B3LYP-D4_zero_point_energy_kJ_per_mol": 360.3, "symmetry_number": 1, "searched": {"relaxations by the learned potential": 308, "constitutions ranked by DFT": 26, "forms that DFT began to relax": 9}, "other_forms": [{"form": "[Ge(H₂SiO₄)(H₃SiO₄)(OH)₂]⁻", "spin": "singlet", "shape": "tetrahedral", "donors": {"O of H₃SiO₄": 1, "O of H₂SiO₄": 1, "OH": 2}, "the_ligands'_movable_protons_are_on": {"O": 5}, "free_energy_above_it_with_no_outer_waters_kJ_per_mol": {"ωB97M-V": 5.0, "PBE0-D3(BJ)": -0.7, "r²SCAN-D4": 6.1, "LC-ωPBE-D3(BJ)": -1.2}}, {"form": "[GeO(H₃SiO₄)₂(OH)]⁻", "spin": "singlet", "shape": "tetrahedral", "donors": {"O of H₃SiO₄": 2, "O": 1, "OH": 1}, "the_ligands'_movable_protons_are_on": {"O": 6}, "free_energy_above_it_with_no_outer_waters_kJ_per_mol": {"ωB97M-V": 11.9, "PBE0-D3(BJ)": 4.5, "r²SCAN-D4": 11.0, "LC-ωPBE-D3(BJ)": 6.9}}], "B3LYP-D4_harmonic_wavenumbers_cm⁻¹": "12 30 37 47 100 112 148 169 179 184 198 222 229 239 248 272 278 287 300 308 314 323 346 348 370 386 394 400 409 417 469 517 547 588 608 649 778 779 790 816 819 838 846 869 878 891 916 930 935 937 981 1021 1106 1173 3167 3458 3786 3795 3799 3809 3812 3813 3815", "B3LYP-D4_atoms_Å": "Ge 0.000 0.000 0.000; O -3.103 2.541 0.008; Si -3.026 0.912 0.239; O -1.692 0.408 -0.524; O -4.390 0.210 -0.352; O -2.965 0.504 1.821; O 1.151 3.130 -1.295; Si 0.790 1.963 -2.400; O 0.681 0.530 -1.682; O -0.626 2.287 -3.174; O 1.928 1.999 -3.593; O -0.535 -0.555 1.740; O 0.904 1.388 0.768; O 0.600 -1.678 -0.317; H -4.704 0.489 -1.226; H 2.859 1.981 -3.327; H -0.671 3.081 -3.728; H -2.087 0.067 2.018; H 0.752 1.399 1.725; H -0.610 -1.520 1.775; H -3.899 3.008 0.303; H 1.113 2.765 -0.380; H 0.993 -1.706 -1.204", "forms_compared_with_outer_waters": {"about": "Each is from its own search, and as DFT left it. Their free energies are by ωB97M-V and the learned potential's vibrations, and are unsure by about 10 kJ/mol. ", "forms": [{"form": "[Ge(H₃SiO₄)₂(OH)₃(H₂O)]⁻", "spin": "singlet", "shape": "octahedral", "donors": {"O of H₃SiO₄": 2, "OH": 3, "H₂O": 1}, "the_ligands'_movable_protons_are_on": {"O": 6}, "free_energy_kJ_per_mol": 0}, {"form": "[Ge(H₃SiO₄)₂(OH)₃]⁻", "spin": "singlet", "shape": "trigonal bipyramidal", "donors": {"O of H₃SiO₄": 2, "OH": 3}, "the_ligands'_movable_protons_are_on": {"O": 6}, "free_energy_kJ_per_mol": 8}]}, "its_clusters_with_outer_waters": [{"its_form_in_this_cluster": {"form": "[Ge(H₃SiO₄)₂(OH)₃(H₂O)]⁻", "spin": "singlet", "shape": "octahedral", "donors": {"O of H₃SiO₄": 2, "OH": 3, "H₂O": 1}, "the_ligands'_movable_protons_are_on": {"O": 6}}, "hydrogen_bonds_given_to_the_outer_waters": 7, "hydrogen_bonds_taken_from_them": 7, "ωB97M-V_charge_on_them_e": 0.0, "B3LYP-D4_bonds_to_the_centre_Å": {"O of H₃SiO₄": [1.872, 1.901], "OH": [1.867, 1.876, 1.891], "H₂O": [2.122]}, "ωB97M-V_chemical_potential_less_that_with_no_outer_waters_kJ_per_mol": -1.2}], "the_first_cluster's_B3LYP-D4_atoms_Å": "Ge 0.000 0.000 0.000; O 0.338 -3.420 2.463; Si -0.159 -3.079 0.928; O 0.608 -1.759 0.386; O -1.782 -2.891 0.838; O 0.201 -4.378 -0.012; O 1.383 -1.309 -3.116; Si -0.215 -1.636 -2.783; O -0.672 -0.600 -1.641; O -1.114 -1.403 -4.132; O -0.406 -3.231 -2.486; O -0.266 1.801 -0.413; O -1.694 -0.253 0.767; O 0.921 0.524 1.566; O 1.894 0.184 -0.940; H 0.446 -2.610 3.029; H -1.992 -1.915 0.804; H 1.132 -4.732 0.057; H 2.090 -2.010 -3.009; H -1.208 -0.461 -4.415; H -0.093 -3.656 -1.657; H -0.968 1.917 -1.092; H -1.759 0.032 1.705; H 0.782 1.469 1.728; H 1.863 -0.300 -1.802; H 2.083 1.132 -1.158; O 0.479 -1.010 3.689; H 1.127 -0.837 4.388; H 0.726 -0.412 2.924; O 1.652 1.134 -4.445; H 1.688 0.238 -4.041; H 2.093 1.043 -5.303; O -2.019 0.182 3.530; H -1.948 1.095 3.846; H -1.157 -0.234 3.762; O -2.290 2.243 -2.313; H -1.916 1.880 -3.145; H -2.860 1.535 -1.933; O 1.967 2.869 -1.332; H 1.050 2.627 -1.010; H 1.865 3.056 -2.278; O 2.126 -5.429 3.035; H 2.790 -5.092 3.654; H 1.483 -4.688 2.919; O 2.768 -5.132 0.350; H 2.680 -5.326 1.313; H 3.110 -4.210 0.319; O 3.308 -3.029 -2.554; H 3.421 -2.772 -1.604; H 4.150 -2.816 -2.982; O 3.585 -0.191 1.827; H 2.647 0.098 1.697; H 4.118 0.535 1.472; O 3.218 -2.405 0.104; H 2.261 -2.144 0.133; H 3.633 -1.711 0.659; O -1.074 1.284 -4.661; H -0.085 1.350 -4.658; H -1.363 1.638 -5.515; O -3.718 0.295 -0.930; H -4.456 0.673 -0.431; H -3.011 0.110 -0.254"}], "run_times": ["a search by a learned potential (OrbMol-v2, with a cheap continuum), with single points and forces by B3LYP-D4 in C-PCM water in PySCF, 3 runs (20 to 26 atoms): 171 to 773 s each on 16 vCPUs (AMD EPYC, Intel Xeon).", "relaxation of the likeliest forms by B3LYP-D4 in C-PCM water, in PySCF, 2 runs (17 to 20 atoms): 424 to 528 s each on 8 vCPUs (AMD EPYC).", "a search by a learned potential (OrbMol-v2, with a cheap continuum), with single points by B3LYP-D4 in C-PCM water in PySCF, 2 runs (3 to 9 atoms): 18 to 60 s each on 8 vCPUs (AMD EPYC).", "relaxation of the likeliest forms by B3LYP-D4 in C-PCM water, in PySCF, 2 runs (3 to 9 atoms): 17 to 154 s each on 4 vCPUs (AMD EPYC).", "vibrations by B3LYP-D4 in C-PCM water, in PySCF, 2 runs (3 to 9 atoms): 5 to 172 s each on 4 vCPUs (AMD EPYC).", "def2-TZVPD single points in PySCF, in four functionals in SMD water, and in ωB97M-V also in C-PCM and a vacuum, 11 runs (3 to 20 atoms): 11 to 994 s each on 4 vCPUs (AMD EPYC).", "vibrations by B3LYP-D4 in C-PCM water, in PySCF, 4 runs (17 to 23 atoms): 364 to 1,175 s each on 16 vCPUs (AMD EPYC, Intel Xeon).", "a search for forms with more bound waters by a learned potential (OrbMol-v2, with a cheap continuum), with single points by B3LYP-D4 in C-PCM water in PySCF, 2 runs (20 to 26 atoms): 47 to 158 s each on 8 vCPUs (AMD EPYC, Intel Xeon).", "a search of outer waters by a learned potential (OrbMol-v2, with a cheap continuum), 6 runs (45 to 62 atoms): 684 to 1,331 s each on 32 vCPUs (AMD EPYC).", "relaxation with outer waters by B3LYP-D4 in C-PCM water, in PySCF, 4 runs (45 to 53 atoms): 342 to 1,635 s each on 16 vCPUs (AMD EPYC).", "vibrations with outer waters by B3LYP-D4 in C-PCM water, in PySCF, 9 runs (45 to 62 atoms): 1,294 to 6,279 s each on 32 vCPUs (AMD EPYC, Intel Xeon).", "def2-TZVPD single points in PySCF, in three functionals in SMD water, 3 runs (53 to 62 atoms): 859 to 1,274 s each on 32 vCPUs (AMD EPYC, Intel Xeon).", "def2-TZVPD single points in PySCF, in three functionals in SMD water, 3 runs (45 atoms): 561 to 586 s each on 16 vCPUs (AMD EPYC, Intel Xeon).", "relaxation of the likeliest forms by B3LYP-D4 in C-PCM water, in PySCF (26 atoms): 931 s on 16 vCPUs (AMD EPYC).", "def2-TZVPD single points in PySCF, in four functionals in SMD water, and in ωB97M-V also in C-PCM and a vacuum, 2 runs (23 to 26 atoms): 703 to 740 s each on 8 vCPUs (AMD EPYC, Intel Xeon).", "relaxation with outer waters by B3LYP-D4 in C-PCM water, in PySCF, 2 runs (59 to 62 atoms): 831 to 1,234 s each on 32 vCPUs (AMD EPYC, Intel Xeon)."]}